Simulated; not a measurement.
{"film": "amorphous In–Ga–Zn oxide (In:Ga:Zn = 1:1:2)", "defect": "an oxygen vacancy", "method": "Plane-wave PAW DFT in VASP 6.6.1, with the potentials In_d, Ga_d_GW, Zn, O and H, at 450 eV, in a periodic amorphous cell of about 72 metal atoms, made self-consistent at the one k-point (¼, ¼, ¼). Each run begins with a rough one in PBEsol, which in a charged cell gives a BRMIX warning, as it starts from neutral atoms. Every run is a single point at a structure that r²SCAN relaxed in our DFT code, in a cell that a learned potential had quenched. A defect's structure is a minimum from a search about one site. It needn't be the lowest there, nor its charge the stable one. The cell has one defect for about 100 O, and a uniform background cancels any charge. Its O are matched to the perfect film's by the least movement, which also names any vacant site, and a distance from the defect is from the nearest of that site and its H. The O K edge is the absorption of X-rays by one O's 1s electron, in the dipole approximation, as the mean of three polarisations. The cell is made self-consistent, without spin, with a whole 1s electron or half of one taken from that O and from the cell, in the meta-GGA r²SCAN or LAK. With that density held, the empty levels are found at four special k-points. A line's energy is its level, plus the cost in total energy of the whole hole in the same functional, plus one constant for each method, which puts crystalline ZnO's highest peak at 537.6 eV, the median of seven published spectra, which span 1.1 eV. Lines are Gaussians, 1 eV wide at half height, and there are no vibrations or excitations of a second electron. Everything is for 528 to 548 eV. The edge is where the cross-section first reaches 0.25 Mb, the mean energy is weighted by it, and a peak is a maximum that stands out by 3% of the highest. An initial-state shift is the depth of r²SCAN's 1s level with no hole, less the mean in the perfect cell. For that, the levels of the half of the atoms that lie furthest from the defect are aligned with the perfect cell's. The O is the hydroxyl's, or at a vacancy the one within 4 Å whose level the vacancy changes most, up or down. It's compared with the O at the same site of the perfect film. A film's spectrum would be the mean over all its O. In, Ga and Zn count as bonded to O within 2.65, 2.35 and 2.5 Å, and to H within 2.45, 2.2 and 2.25, and H to O within 1.3.", "film's_making": "The film is modelled by 8 cubic, periodic and stoichiometric cells of 162 atoms, with no surface and no hydrogen of their own. A learned potential cooled each from a melt, at 30 K/ps from 1,900 to 700 K, at no pressure. Most compositions were cooled more slowly, but those like this one then tend to crystallise. r²SCAN relaxed the cells to zero pressure, though a cube keeps a shear stress of about 1 GPa, and aged them: it put a vacancy (neutral, and +2) or a proton at each O, or a hydride beside each metal atom, relaxed, undid that and relaxed again, and kept any form that was over 0.04 eV lower with no O–O or metal–metal bond. A wider search can still find lower ones. A sputtered or ALD film isn't made so, and its structure may differ.", "known_errors": "At three sites in r²SCAN with a whole hole, a 3×3×3 mesh in place of the four k-points changed the cross-section by 1% on average, and moved the edge and peaks by at most 0.1 eV, though a faint peak can come or go. No larger cell was tried, and no second code has repeated a spectrum.", "lab_check": "Six measured peaks of crystalline β-Ga₂O₃, In₂O₃ and Mg(OH)₂ were compared with our nearest ones. On the scale that we had fixed beforehand, from the highest peaks of ZnO and MgO, r²SCAN's with a whole hole were 1.0 eV off on average, or 30% of the peaks' spacing, which misses our bar of 15%. That matched different peaks of MgO, so after seeing the spectra we set the scale here on ZnO alone. On it the miss is 0.5 eV (15%) with a whole hole in either functional, which is no fresh test. Half a hole does as well on the oxides, but gives no separate first peak in the hydroxide. The heights weren't checked, and we found no measured spectrum of a film like these or of a defect.", "series": "O K edges: oxygen vacancies in amorphous In–Ga–Zn oxide (In:Ga:Zn = 1:1:2)", "cell": {"name": "cell 7, site 89", "atoms_with_no_defect": "In18 Ga18 Zn36 O90", "side_Å": 12.91, "film's_density_g/cm³": 5.67}, "charge": "0", "metals_about_the_vacant_site_in_the_perfect_film": "In2Ga", "atoms_within_4_Å_of_the_defect_or_described_below,_by_their_numbers_in_this_cell,_xyz_in_Å": "the vacant site: 0.00 0.00 0.00; Ga 27: -1.48 -0.17 0.42; In 17: 0.83 1.26 0.75; In 6: 0.41 0.04 -2.18; O 117: -1.62 -0.40 -1.70; O 75: 1.68 1.57 -1.47; O 151: -2.07 -2.01 0.36; O 83: -2.72 1.27 0.21; O 132: -1.97 -0.22 2.33; O 135: 0.73 0.70 2.92; O 99: 1.11 -2.00 -2.11; O 76: -0.39 3.06 0.56; O 91: 2.91 0.99 1.09; Ga 23: -0.46 -0.64 3.25; Ga 19: -1.93 2.85 -0.41; O 149: 0.08 -2.39 2.58; Zn 51: -2.74 -1.97 -1.44; Ga 30: -1.21 -3.16 1.49; O 80: -1.64 2.51 -2.21; Zn 62: -2.95 1.05 -2.20; Zn 37: 3.25 -0.67 2.14; In 9: 0.09 -3.64 -1.58", "O": "atom 151", "is": "the most changed O within 4 Å", "neighbours_(and_how_many_O_each_metal_has)": "Ga at 1.82 Å (4 O), Zn at 1.93 Å (4 O), Ga at 1.93 Å (4 O)", "from_the_defect_Å": 2.91, "in_the_perfect_film": "Ga at 1.85 Å (4 O), Ga at 1.87 Å (4 O), Zn at 1.90 Å (4 O)", "moved_from_there_Å": 0.16, "initial-state_shift_in_r²SCAN_eV": 0.09, "of_which_the_change_from_the_perfect_film_eV": -0.47, "absorption_in_the_perfect_film": {"cross-section_in_Mb_at_every_0.5_eV_from_528_eV": {"r²SCAN, whole hole": "0.00 0.00 0.00 0.00 0.00 0.00 0.00 0.02 0.07 0.22 0.39 0.55 0.79 1.03 1.17 1.22 1.15 1.08 0.99 0.90 0.78 0.63 0.54 0.51 0.49 0.47 0.49 0.49 0.50 0.48 0.39 0.31 0.28 0.27 0.29 0.32 0.34 0.32 0.31 0.30 0.30", "r²SCAN, half a hole": "0.00 0.00 0.00 0.00 0.00 0.00 0.01 0.04 0.12 0.20 0.28 0.38 0.53 0.72 0.95 1.18 1.29 1.26 1.29 1.28 1.09 0.89 0.76 0.66 0.62 0.63 0.63 0.66 0.71 0.63 0.49 0.38 0.34 0.35 0.37 0.39 0.38 0.35 0.33 0.32 0.35", "LAK, whole hole": "0.00 0.00 0.00 0.00 0.00 0.00 0.00 0.02 0.10 0.27 0.44 0.61 0.84 0.99 1.10 1.18 1.13 1.04 0.94 0.85 0.73 0.59 0.51 0.48 0.46 0.44 0.47 0.47 0.48 0.47 0.39 0.31 0.27 0.27 0.28 0.32 0.33 0.31 0.30 0.30 0.30"}, "peaks_in_eV_(and_Mb)": {"r²SCAN, whole hole": "535.4 (1.22), 546.0 (0.34)", "r²SCAN, half a hole": "537.2 (1.30), 542.0 (0.71), 545.5 (0.39)", "LAK, whole hole": "535.5 (1.18), 542.2 (0.49), 545.8 (0.33)"}, "edge_eV": {"r²SCAN, whole hole": 532.58, "r²SCAN, half a hole": 532.82, "LAK, whole hole": 532.45}, "mean_energy_eV": {"r²SCAN, whole hole": 538.57, "r²SCAN, half a hole": 539.01, "LAK, whole hole": 538.51}}, "absorption_with_the_defect": {"cross-section_in_Mb_at_every_0.5_eV_from_528_eV": {"r²SCAN, whole hole": "0.00 0.00 0.00 0.00 0.00 0.01 0.05 0.14 0.23 0.32 0.54 0.79 0.88 0.87 0.86 0.93 1.02 0.99 0.86 0.67 0.55 0.47 0.42 0.46 0.50 0.52 0.56 0.61 0.63 0.57 0.48 0.43 0.39 0.38 0.39 0.40 0.39 0.35 0.33 0.35 0.40", "r²SCAN, half a hole": "0.00 0.00 0.00 0.00 0.01 0.03 0.10 0.16 0.22 0.33 0.49 0.63 0.76 0.82 0.85 0.95 1.10 1.22 1.14 0.92 0.71 0.55 0.53 0.58 0.59 0.62 0.69 0.77 0.78 0.68 0.60 0.53 0.49 0.48 0.48 0.46 0.43 0.39 0.39 0.44 0.45", "LAK, whole hole": "0.00 0.00 0.00 0.00 0.00 0.01 0.07 0.17 0.24 0.36 0.61 0.80 0.84 0.83 0.85 0.94 0.98 0.91 0.79 0.62 0.51 0.44 0.42 0.45 0.47 0.49 0.54 0.58 0.59 0.55 0.48 0.44 0.40 0.39 0.38 0.39 0.37 0.34 0.33 0.35 0.39"}, "peaks_in_eV_(and_Mb)": {"r²SCAN, whole hole": "536.1 (1.02), 541.9 (0.63)", "r²SCAN, half a hole": "536.6 (1.23), 541.8 (0.79)", "LAK, whole hole": "535.9 (0.98), 541.9 (0.59)"}, "edge_eV": {"r²SCAN, whole hole": 532.14, "r²SCAN, half a hole": 532.2, "LAK, whole hole": 532.05}, "mean_energy_eV": {"r²SCAN, whole hole": 538.84, "r²SCAN, half a hole": 539.14, "LAK, whole hole": 538.78}}, "change_from_the_perfect_film_eV": {"edge": {"r²SCAN, whole hole": -0.44, "r²SCAN, half a hole": -0.62, "LAK, whole hole": -0.4}, "mean energy": {"r²SCAN, whole hole": 0.27, "r²SCAN, half a hole": 0.13, "LAK, whole hole": 0.26}}, "run_times": ["r²SCAN ground state, with core levels and field gradients, in VASP, 2 runs (161 to 162 atoms): 546 to 710 s each on 16 vCPUs (AMD EPYC).", "r²SCAN single point with a core hole, and its absorption at that density, in VASP, 2 runs (161 to 162 atoms): 1,568 to 1,905 s each on 16 vCPUs (Intel Xeon).", "r²SCAN single point with half a core hole, and its absorption at that density, in VASP, 2 runs (161 to 162 atoms): 1,604 to 2,320 s each on 16 vCPUs (AMD EPYC).", "LAK single point with a core hole, and its absorption at that density, in VASP, 2 runs (161 to 162 atoms): 2,263 to 2,672 s each on 16 vCPUs (AMD EPYC, Intel Xeon).", "LAK ground state, with core levels and field gradients, in VASP, 2 runs (161 to 162 atoms): 796 to 825 s each on 16 vCPUs (AMD EPYC)."]}